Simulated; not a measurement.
{"formula": "Y6Cu5Ga", "space_group": "Cmmm", "property": "Bader charges", "method": {"name": "r²SCAN, with Bader's analysis of the density", "program": "our DFT code", "known_error": "In our tests on over 100 crystals, our DFT code's and VASP's mean charges of an element differed by 0.01 e in the median, and by about 0.3 e at most, in perchlorates, where our DFT code's match a calculation with all the electrons."}, "notes": ["Sites are numbered by element in the order of the structure's list, and are given only where an element's atoms differ by 0.05 e or more.", "A Bader charge is not an oxidation state: in a salt it's usually smaller, and in an alloy it also counts how the atoms share the space.", "Our own script averages the atoms' charges, and gives any maximum of the density on a bond between two like atoms of a non-metal or metalloid to those atoms.", "Electrons between the atoms, as in an electride, count as an atom's unless the density has a maximum there."], "structure": {"cell": {"a": 4.909, "b": 14.771, "c": 7.001}, "sites": [["Y", "4k", 0, 0, 0.2442], ["Y", "8n", 0, 0.3313, 0.2479], ["Cu", "2b", 0.5, 0, 0], ["Cu", "4i", 0, 0.1668, 0], ["Cu", "4j", 0, 0.1628, 0.5], ["Ga", "2c", 0.5, 0, 0.5]], "relaxed_in": "r²SCAN", "starting_structure": "a calculated one from the Alexandria database"}, "values": {"mean_charges_e": {"Y": 1.51, "Cu": -1.49, "Ga": -1.64}, "charges_of_unlike_sites_e": {"Cu1": -1.43, "Cu2": -1.55, "Cu3": -1.45}, "mean_basin_volumes_Å3": {"Y": 16.8, "Cu": 25.0, "Ga": 28.2}}, "ground_state": {"method": "r²SCAN", "program": "our DFT code", "energy_above_hull_meV_per_atom": 32, "magnetic_order": "none"}, "run_times": {"this_property": ["Our DFT code, r²SCAN single point with Bader charges (12 atoms, 360 k-points): 19 s on 16 vCPUs (AMD EPYC)."]}}